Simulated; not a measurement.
{"formula": "RbF", "space_group": "Fm-3m", "property": "a first look at the mean thermal expansion and, from orthorhombic up, each axis's", "method": {"name": "quasi-harmonic phonons in a learned potential, starting from the crystal as relaxed in r²SCAN", "program": "the learned potential PET-OMat", "settings": {"potential": "PET-OMat"}, "run_in": "PET-OMat", "by_quantity": ["bulk modulus: PET-OMat, Reuss's bound at 300 K, on a structure that the potential relaxed and DFT didn't", "Grüneisen parameter, linear thermal expansion: PET-OMat, quasi-harmonic to first order, on a structure that the potential relaxed and DFT didn't, at 300 K", "heat capacity: PET-OMat, quasi-harmonic to first order, at constant pressure, on a structure that the potential relaxed and DFT didn't, at 300 K"], "in_general": "The potential, not DFT, relaxes the crystal, whose phonons are calculated with it pulled and pushed. Grüneisen's relation gives the expansion, at the volume of 0 K. A potential's phonons can change erratically with strain. Which axis expands most is often wrong. The potential gives the forces and stresses. Our own scripts relax the crystal and take its compliance and force constants by finite differences, phonopy interpolates those, and the scripts sum over the modes.", "caveats": ["This first-order formula was chosen here over the full quasi-harmonic one because it matched measured expansions better, and this crystal may have been among those compared."]}, "notes": ["Thermal expansion, quasi-harmonic to first order, in the learned potential PET-OMat, which learned PBE. The potential itself relaxed the crystal, to 23.64 Å³ per atom, and every value here is for that structure, which DFT didn't relax. The phonons are on a dense mesh, with the crystal pulled and pushed a little. It leaves out electrons, spins, defects, melting and other changes of phase, and any anharmonicity beyond the modes' shift with strain."], "structure": {"cell": {"a": 5.636}, "sites": [["Rb", "4a", 0, 0, 0], ["F", "4b", 0.5, 0.5, 0.5]], "relaxed_in": "r²SCAN", "starting_structure": "a measured one from the Crystallography Open Database"}, "values": {"mean_linear_thermal_expansion_at_300_K_by_a_learned_potential_in_10⁻⁶/K": 40.8, "mean_linear_thermal_expansion_from_300_to_1000_K_by_a_learned_potential_in_10⁻⁶/K": null, "mean_Grüneisen_parameter_at_300_K_by_a_learned_potential": 1.74, "thermal_pressure_coefficient_at_300_K_by_a_learned_potential_in_MPa/K": 2.92, "Reuss_bulk_modulus_at_300_K_by_a_learned_potential_in_GPa": "21.0 (and 25.0 at 0 K without vibrations)", "heat_capacity_at_constant_pressure_at_300_K_by_a_learned_potential_in_J/(K·mol_of_atoms)": 25.7, "thermal_expansion_along_a_at_300_K_by_a_learned_potential_in_10⁻⁶/K": 40.8, "thermal_expansion_along_b_at_300_K_by_a_learned_potential_in_10⁻⁶/K": 40.8, "thermal_expansion_along_c_at_300_K_by_a_learned_potential_in_10⁻⁶/K": 40.8}, "notes_on_the_results": {"notes": ["At 300 K the mean linear coefficient is 40.8 × 10⁻⁶/K. The mean coefficient is 32.3 at 100 K, 39.2 at 200 K and 41.4 at 400 K. By 500 K its mean length has changed by over 1.7%, beyond which this first-order theory isn't trusted. At face value, and if the crystal stays solid, it gives an average of 41.7 from 300 to 1000 K, which isn't counted as a result. The modes and the stiffness are kept as at 0 K, so a real crystal's coefficient usually rises further when hot.", "At 300 K the coefficient is the mean Grüneisen parameter, 1.74, times the heat capacity, 1.68 J/(K cm³), over three times the bulk modulus, 23.9 GPa by Reuss's bound, all at the volume that zero-point motion gives at 0 K. The first two multiply to the thermal pressure coefficient, by which the pressure rises at fixed volume: 2.92 MPa/K.", "The lower half of the modes, at 73 cm⁻¹ on average and with 94% of their kinetic energy on Rb, have a Grüneisen parameter of 1.42, and add 17.0 × 10⁻⁶/K to the mean coefficient. For the upper half (164 cm⁻¹, 94% on F) those are 2.07 and 23.8.", "Zero-point motion changes the static crystal's volume by +1.10%, and warming to 300 K by a further +2.84%. That takes the bulk modulus from the static crystal's 25.0 GPa to 21.0. The heat capacity at 300 K is 24.2 J/(K·mol of atoms) at constant volume, and 25.7 at constant pressure."]}, "run_times": {"this_calculation": ["The learned potential PET-OMat, relaxation (2 atoms): 10 s on 4 vCPUs (AMD EPYC).", "The learned potential PET-OMat, relaxation, and quasi-harmonic phonons in supercells (2-atom unit cell): 20 s on 4 vCPUs (AMD EPYC).", "Together these used 2.0 vCPU-minutes."]}}